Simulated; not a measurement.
{"formula": "K2ThSnS4", "space_group": "P2/m", "property": "refractive index and optical absorption", "method": {"name": "r²SCAN+rVV10 by independent particles, moved to HSE06's gap, without excitons, local fields, phonons or spin–orbit coupling", "program": "dft", "known_error": "In our tests on 54 crystals with direct gaps over 1.2 eV, it missed the refractive index measured below the gap by 3% on average, while Abbe numbers were about a quarter too high, and absorption near the edge was often only half the measured."}, "notes": ["The onsets share the error of HSE06's gap. In our tests on 150 semiconductors to which it gave 1 to 4 eV, HSE06 missed the measured gap by 0.3 eV on average, and was up to about 1 eV too narrow in ionic ones.", "Coordinates of k are in the reciprocal axes of the conventional cell.", "The remaining notes are on the crystal's structure and ground state.", "The gap in r²SCAN+rVV10 is typically 20 to 30% too narrow, by our tests."], "values": {"refractive_index_at_long_wavelengths": 2.43, "electronic_permittivity": 5.88, "refractive_index_at_589_nm": 2.63, "refractive_index_at_589_nm_by_polarisation": {"perpendicular to the ab plane": 2.39, "along b": 2.68, "along a": 2.81}, "birefringence_at_long_wavelengths": 0.299, "birefringence_at_589_nm": 0.419, "abbe_number": null, "onset_of_direct_absorption_at_1_per_μm_eV": 2.82, "onset_above_band_gap_eV": 0.9, "onset_of_direct_absorption_at_10_per_μm_eV": 3.11, "direct_absorption_at_589_nm_per_μm": 0, "efficiency_of_an_ideal_solar_cell_0.5_μm_thick_by_direct_absorption_percent": 5.4}, "structure": {"cell": {"a": 7.33, "b": 4.197, "c": 7.562, "beta": 108.18}, "sites": [["K", "1a", 0, 0, 0], ["K", "1e", 0.5, 0.5, 0], ["Th", "1f", 0, 0.5, 0.5], ["Sn", "1g", 0.5, 0, 0.5], ["S", "2m", 0.2259, 0, 0.7088], ["S", "2n", 0.2474, 0.5, 0.2906]], "relaxed_in": "r²SCAN+rVV10", "starting_structure": "a calculated one from the Alexandria database"}, "ground_state": {"method": "r²SCAN+rVV10", "program": "dft", "energy_above_hull_meV_per_atom": 34, "magnetic_order": "none"}, "notes_on_the_results": {"notes": ["Every transition is moved up by 0.38 eV, which makes the least direct gap 2.18 eV, as in HSE06. The band gap in HSE06 is 1.91 eV, and without phonons nothing is absorbed between the two.", "The transition across r²SCAN+rVV10's least direct gap, at the zone-boundary point k = (0.5, 0, −0.5), is forbidden or nearly so: its Kane energy 2|p|²/m is under 0.01 eV. The first transition at that point whose mean Kane energy is 1 eV or more lies 1.15 eV higher.", "Direct absorption that is under 1 per μm, but can still matter in a thick piece, begins at the least direct gap of 2.18 eV.", "Some polarisation reaches 1 per μm at 2.78 eV, and at 3.02 eV all of them do, a spread of 0.23 eV. The first polarisation lies along b and the last along c, 90° apart.", "Up to 9 eV, the mean ε₂, smoothed by 0.1 eV, has peaks of 8.7 at 5.2 eV, 7.7 at 6.2 eV and 4.8 at 7.9 eV.", "The mean index rises by 0.2081 from 656 to 486 nm, for an Abbe number of 7.8, which doesn't count, since the crystal absorbs at or near those wavelengths.", "Sunlight (AM1.5G) offers 16.6 mA/cm² above the band gap of 1.91 eV, of which a film 500 nm thick on a mirror, with no reflection at its front, absorbs 3.8 by direct transitions. With only the radiative loss of a perfect absorber with that gap, a film's efficiency would be 5.4%."]}, "run_times": {"this_property": ["HSE06 single point with band energies (8 atoms, 48 k-points, bands at 5 k-points): 12 s on 16 vCPUs (Intel Xeon).", "r²SCAN+rVV10 single point with independent-particle optics (8 atoms, 80 k-points, 86 bands, k·p interpolation between the k-points): 42 s on 4 vCPUs (Intel Xeon).", "r²SCAN+rVV10 single point with independent-particle optics (8 atoms, 80 k-points, 1 k-point for the optics, 28 empty bands): 24 s on 4 vCPUs (Intel Xeon).", "Together these used 7.6 vCPU-minutes."]}}